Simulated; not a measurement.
{"formula": "FeNF2", "space_group": "C2/m", "property": "magnetic ordering temperature, exchange couplings and magnons", "method": {"name": "r²SCAN+U+rVV10 (U = 2.5 eV on Fe) fit to collinear orders' energies, with a classical Monte Carlo", "program": "The DFT code and UppASD 6.0.2", "known_error": "On oxides and fluorides with a U it was mostly too low, and came within a quarter of the measured ordering temperature for 7 of 9 in our first test but only 1 of 11 in a second, where it gave 0.1 to 2 times the measured one, and it was far too high for a ferromagnetic iodide."}, "notes": ["These values belong to the calculated collinear order, which may well not be the real one, and another order would have others.", "The couplings are from the energies of collinear orders, with the relaxed crystal held. 19 runs were made, in cells of up to 32 atoms. The k-meshes have 24 to 84 points.", "The Curie–Weiss temperature is much rougher than an ordering temperature, and can have the wrong sign where couplings compete.", "A coupling's neighbours are the number of such pairs that an atom of its first site has, on average.", "With the same couplings, quantum spins S would have mean-field and Curie–Weiss temperatures (S + 1)/S times as large as these classical ones.", "With a U the couplings and magnons may still be too strong. Classical spins order too low, which can hide that in the temperature.", "The remaining notes are on the crystal's structure and ground state.", "In our tests on five chlorides and bromides, the gap in r²SCAN with a U was up to 1.5 eV too narrow. We have tested no fluoride, whose gap may be several eV too narrow.", "r²SCAN+U+rVV10 can choose the wrong magnetic order, or give one to a crystal that really has none."], "caution": "Some of these results are doubtful; see the notes after them.", "structure": {"cell": {"a": 14.122, "b": 3.335, "c": 5.456, "beta": 91.78}, "sites": [["Fe", "4i", 0.2478, 0, 0.2506], ["N", "4i", 0.0101, 0, 0.0976], ["F", "4i", 0.1842, 0, 0.5742], ["F", "4i", 0.3163, 0, 0.9323]], "relaxed_in": "r²SCAN+U+rVV10 (U = 2.5 eV on Fe)", "starting_structure": "a calculated one from the Alexandria database"}, "values": {"curie_temperature_K": 9.2, "mean_field_temperature_K": 21, "curie_weiss_temperature_K": 21, "model_keeps_the_order": true, "magnon_bandwidth_meV": 4.4, "mean_spins_with_what_they_induce_μB": {"Fe": 4.0}, "chief_couplings": [{"pair": "Fe–Fe", "distance_Å": 3.2, "neighbours": 4, "J_meV": 1.07}, {"pair": "Fe–Fe", "distance_Å": 3.34, "neighbours": 2, "J_meV": 0.6}, {"pair": "Fe–Fe", "distance_Å": 5.7, "neighbours": 2, "J_meV": 0.04}, {"pair": "Fe–Fe", "distance_Å": 6.39, "neighbours": 4, "J_meV": -0.04}]}, "ground_state": {"method": "r²SCAN+U+rVV10", "program": "dft", "energy_above_hull_meV_per_atom": 99, "magnetic_order": "ferromagnetic", "kind_of_order_is_decided_in_this_method": false}, "notes_on_the_results": {"notes": ["They are fitted to E = −Σ J e·e over pairs of unit vectors, so a positive J favours parallel spins. There are 8 couplings, out to 7.3 Å, which take in those of longer bonds. Of the couplings, 3 are too small to tell from none, and taken as none. The fit has no separate term for one bond within that reach. The fit misses the energies by 0.02 meV per spin, where those energies span 4.4 meV per spin.", "All of one atom's couplings add up to: Fe +5.39 meV.", "In the model this order is stable against every small turn, so no spiral, canting or other order lies lower.", "In one direction its order has next to no stiffness, since its layers or chains are hardly coupled or since couplings cancel, and a lone layer or chain of such spins never quite orders. So the Monte Carlo's figure is only an estimate: the temperature at which the order spreads across the finite sample that was simulated, or across one of its layers. Whether and where the real crystal orders would depend on its anisotropy and on quantum fluctuations, which are left out.", "The magnons are from linear spin-wave theory without anisotropy, and some spins twist almost freely, at least in one direction, so no stiffness is given for the long waves.", "The remaining notes are on the crystal's structure and ground state.", "The crystal's relaxation moved far from the starting structure.", "The crystal's relaxation began in space group P-1 with 8 atoms in the primitive cell, and ended within 0.03 Å of the higher symmetry of space group C2/m.", "The magnetic order is undecided, since the lowest states are too close to rank with confidence."]}, "run_times": {"this_property": ["r²SCAN+U+rVV10 single point, 2 runs (8 atoms, 84 k-points, spin-polarised): 13 to 21 s each on 4 vCPUs (AMD EPYC).", "r²SCAN+U+rVV10 single point, 17 runs (spin-polarised): from 8 s (16 atoms, 40 k-points) to 29 s (32 atoms, 24 k-points) on 16 vCPUs (AMD EPYC), summing to 3.8 min.", "UppASD, classical Heisenberg Monte Carlo temperature scan with the model's ground state and spin waves (2 spins and 12 couplings per cell, supercells of some thousands of spins): 19 s on 16 vCPUs (Intel Xeon).", "Together these used 68 vCPU-minutes."]}}